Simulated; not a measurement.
{"material": "A free film of polar orthorhombic (Pca2₁) HfO2 with (110) faces, 8 layers of cations thick, at -3% biaxial strain, bare", "series": ["A free film of polar orthorhombic (Pca2₁) HfO2 with (110) faces, 8 layers of cations thick, bare. What changes is the strain.", "A free film of HfO2 with faces that come from the fluorite cube's {110}, 8 layers of cations thick, at -3% biaxial strain, bare. What changes is the phase and its face.", "A free film of a compound in the phase polar orthorhombic (Pca2₁) with (110) faces, 8 layers of cations thick, at -3% biaxial strain, bare. What changes is the compound."], "method": "Plane-wave PAW DFT in VASP 6.6.1, with static nuclei and a 600 eV cutoff, on a neutral periodic film of Hf16O32 with 14 Å of vacuum and a dipole correction. It was cut from the crystal's r²SCAN+rVV10 structure (indexed on a cell of 5.225, 5.015 and 5.038 Å at 90.0°, 90.0° and 90.0°), with a face of 4.887 × 7.025 Å at 90.0°. Energies are on a 2×1 k-mesh that is shifted off Γ. Levels are on a 2×2 one with Γ, which can miss a band's edge, and so are HSE06's energies, as differences from r²SCAN+rVV10's. One-shot HSE06 is HSE06's energy and levels on r²SCAN+rVV10's orbitals, without self-consistency. There is no vibrational energy, substrate or electrode. The learned potential PET-MAD, with an electrostatic term of ours, relaxed 390 arrangements of a face on 2 cuts of the crystal, with the inside held, and then 31 whole films. It also relaxed 7 starts made from the forms that like films take at another thickness or strain, in a smaller cell or in a like compound. With steps from PET-MAD, r²SCAN+rVV10 relaxed 5 structures, and this is the lowest that keeps the phase. The others ended -0.20, -0.23, +0.58 and +0.70 eV from it. No larger cell was searched, and no other phase unless this film or a like one fell into it. Every atom was free, with no symmetry. The other functionals' values are single points on that structure and on its crystal's. By our own marks, a film keeps its phase if at most a twentieth of its middle layers' bonds break, as few are new, and as vectors they lie within 0.35 Å of the crystal's on average. A bond that moves by over 1.2 Å counts as broken.", "known_errors": ["r²SCAN+rVV10's bare surface energies, as means over Wulff shapes, against 17 measured on oxides, nearly all by calorimetry on powders: 28% off on average (our mark is 25%), and 7 are too large in size; the changes between them are 79% off (mark 50%), and 37 of 49 go the right way. This missed our marks. The measurements disagree too: monoclinic ZrO2 has 3.45 J/m² by its heat of solution (Radha et al., 2009), and 1.93 by that of adsorbing water (Drazin and Castro, 2015).", "r²SCAN+rVV10's shifts of the outer atoms, against 18 from diffraction on TiO2, Al2O3, MgO and ZnO: 64% off on average (our mark is 40%), and 12 are too large in size; 16 of 18 have the right sign. This missed our marks.", "The crystals' ionisation energies in HSE06, one-shot or self-consistent, against 9 from photoemission on oxides and GaN: 7% off on average (our mark is 10%), and 3 are too large in size; the changes between them are 71% off (mark 50%), and 24 of 27 go the right way. This missed our marks.", "A search with twice the effort, from another seed, found a lower form, by over 0.02 J/m², in 0 of 40 bare films that keep their phase. The largest gain was 0.00 J/m², or 0% of their mean surface energy.", "The records give the forms so found, but a film with no such start may have missed as much.", "In PBEsol, Quantum ESPRESSO's energies for each area differ from VASP's by 1.1% on average, in 82 of our bare films.", "On average over the 348 of our bare HfO2 films that had both, one-shot HSE06 differs from self-consistent HSE06 by 0.3% in the energy for each area, +0.05 eV (+0.6%) in the ionisation energy and +0.13 eV (+2.5%) in the gap.", "Another code, our DFT code, with its own PAW files, puts the polar, antipolar and tetragonal crystals' r²SCAN+rVV10 energies over the monoclinic's within 2.1 meV per cation of VASP's, and within 3.5%."], "doubts": ["Some of these results are doubtful; see the notes after them."], "thickness_at_the_crystal's_density_nm": 1.48, "r²SCAN+rVV10_phase": "Of the 84 bonds that its middle has as cut, it has broken 0, and it has made 0 new. As vectors they lie 0.06 Å from the crystal's. The coordination there is 6.8. So it keeps its phase. It is only metastable, as another film that was found lies 0.23 eV a cell (14 meV per cation) lower in r²SCAN+rVV10, at the same lattice. Of the 78 bonds that that one's middle has as cut, it has broken 6, and it has made 6 new. As vectors they lie 0.62 Å from the crystal's. The coordination there is 6.3. So it has left its phase, as it was cut. Of the compound's crystals that we calculated, each turned and strained to fit, the nearest to its middle is monoclinic (P2₁/c), with the atoms a root-mean-square 0.23 Å off, and the next is non-polar orthorhombic (Pbcn), at 0.30 Å. That is no close fit.", "energies": {"about": "The film's energy over that of its crystal under the same strain, for the area of its two faces, so it's their mean.", "surface_energy_J_per_m2": {"r²SCAN+rVV10": 2.138, "r²SCAN": 1.856, "PBEsol": 1.745, "LDA": 2.031, "one-shot HSE06": 1.71, "HSE06": 1.703, "spread_as_percent_of_the_main_value": 20}, "the_compound's_usual_phase": "monoclinic (P2₁/c)", "the_film's_energy_over_that_phase's_crystal_meV_per_cation": {"r²SCAN+rVV10": 709.1, "r²SCAN": 665.5, "PBEsol": 615.4, "LDA": 637.9, "one-shot HSE06": 629.2, "HSE06": 627.5}, "its_own_crystal's_part_of_that_meV_per_cation": {"r²SCAN+rVV10": 136.6, "r²SCAN": 168.5, "PBEsol": 148.1, "LDA": 94.0, "one-shot HSE06": 171.1, "HSE06": 171.5}}, "r²SCAN+rVV10_stress": {"about": "The film's stress beyond its crystal's, as the mean of its two faces. It's positive where a face would shrink, and x is along the cell's first axis.", "surface_stress_N_per_m": {"xx": 0.54, "yy": 8.81, "xy": 0.0}, "the_crystal's_own_GPa": {"xx": -13.86, "yy": -16.54, "xy": 0.02}}, "r²SCAN+rVV10_polarisation": {"cations'_mean_shift_against_the_anions_along_x_y_and_the_normal_A": {"in_the_crystal": [-0.32, 0.0, 0.0], "in_the_film's_middle": [-0.323, 0.0, 0.0]}, "about_that_shift": "The film's is the crystal's, plus the mean change in each middle cation's offset from the centre of the 8 anions that are its nearest in the unstrained crystal.", "that_shift_in_the_middle_along_the_crystal's_as_percent_of_it": 101}, "levels_eV": {"the_top's_vacuum_over_the_bottom's": {"r²SCAN+rVV10": 0.01, "r²SCAN": 0.01, "PBEsol": 0.01, "LDA": 0.01, "HSE06": 0.01}, "about_the_edges": "Against the vacuum beside each face. The film's own edges are its last filled and first empty levels, wherever in the film they lie. The crystal's edges are those of the bulk, placed by the mean potential at the middle layers' cations, so they leave out surface states and confinement.", "the_film's_own_edges": {"r²SCAN+rVV10": {"top": {"ionisation_energy": 5.56, "electron_affinity": 1.7}, "bottom": {"ionisation_energy": 5.56, "electron_affinity": 1.7}, "gap": 3.86}, "one-shot HSE06": {"top": {"ionisation_energy": 6.35, "electron_affinity": 1.46}, "bottom": {"ionisation_energy": 6.34, "electron_affinity": 1.45}, "gap": 4.89}, "HSE06": {"top": {"ionisation_energy": 6.28, "electron_affinity": 1.51}, "bottom": {"ionisation_energy": 6.28, "electron_affinity": 1.51}, "gap": 4.77}}, "the_crystal's_edges": {"r²SCAN+rVV10": {"top": {"ionisation_energy": 6.55, "electron_affinity": 1.43}, "bottom": {"ionisation_energy": 6.54, "electron_affinity": 1.43}, "gap": 5.11}, "one-shot HSE06": {"top": {"ionisation_energy": 7.29, "electron_affinity": 0.93}, "bottom": {"ionisation_energy": 7.28, "electron_affinity": 0.92}, "gap": 6.36}, "HSE06": {"top": {"ionisation_energy": 7.23, "electron_affinity": 0.96}, "bottom": {"ionisation_energy": 7.23, "electron_affinity": 0.96}, "gap": 6.27}}}, "r²SCAN+rVV10_structure": {"about": "Coordinations are Hoppe's effective ones, with their weighted bond lengths. An anion's charge is Bader's, with its hydrogens'. A face's anions are those down to 1.2 Å under its outer layer of cations.", "space_group_within_0.05_A": "P2_1", "its_cut_leaves_two_like_faces": true, "the_crystal": {"coordination": 6.8, "bond_A": 2.108, "bader_charge_e": 2.65, "anions": ["4 O on 3 cations at 2.08 Å, -1.32 e", "4 O on 4 cations at 2.14 Å, -1.33 e"]}, "layers_of_cations_from_the_top": {"coordination": [4.8, 6.7, 6.8, 6.8, 6.8, 6.8, 6.7, 4.8], "bond_A": [2.033, 2.113, 2.109, 2.11, 2.11, 2.11, 2.113, 2.033], "bader_charge_e": [2.57, 2.64, 2.65, 2.65, 2.65, 2.65, 2.64, 2.57]}, "spacings_between_them_A": [1.849, 1.734, 2.008, 1.683, 2.008, 1.734, 1.849], "their_changes_from_the_crystal's_percent": [-9.9, 5.7, -2.1, 2.6, -2.1, 5.7, -9.9], "each_face's_anions_and_any_foreign_ones_inside": {"top": ["2 O on 2 cations at 2.00 Å, -1.27 e", "2 O on 3 cations at 2.11 Å, -1.31 e"], "bottom": ["2 O on 2 cations at 2.00 Å, -1.27 e", "2 O on 3 cations at 2.11 Å, -1.31 e"]}, "cell_A": [[4.887, 0.0, 0.0], [0.0, 7.025, 0.0], [0.0, 0.0, 28.7]], "fractional_positions": {"O": "0.1814 0.3263 0.7556; 0.4833 0.7989 0.7240; 0.9909 0.8134 0.7225; 0.6344 0.1646 0.7156; 0.4829 0.5129 0.6686; 0.9800 0.5084 0.6659; 0.1314 0.1445 0.6651; 0.6191 0.0006 0.6314; 0.1179 0.8025 0.6259; 0.6204 0.6664 0.5920; 0.4856 0.2994 0.5916; 0.9836 0.2886 0.5898; 0.1219 0.6181 0.5382; 0.4823 0.9964 0.5379; 0.9869 0.9841 0.5365; 0.6146 0.4841 0.5048; 0.1145 0.2799 0.4952; 0.4869 0.7799 0.4634; 0.9822 0.7677 0.4621; 0.6219 0.1460 0.4618; 0.4837 0.4755 0.4103; 0.9855 0.4647 0.4084; 0.1203 0.0976 0.4080; 0.6178 0.9615 0.3741; 0.1190 0.7634 0.3686; 0.6312 0.6196 0.3349; 0.4799 0.2556 0.3341; 0.9827 0.2511 0.3315; 0.1342 0.5992 0.2843; 0.4910 0.9507 0.2775; 0.9834 0.9652 0.2760; 0.6811 0.4378 0.2444", "Hf": "0.2581 0.0675 0.7265; 0.2239 0.5719 0.7217; 0.7359 0.7645 0.6652; 0.7312 0.2689 0.6542; 0.2351 0.5365 0.6024; 0.2384 0.0468 0.5962; 0.7374 0.2350 0.5313; 0.7318 0.7507 0.5274; 0.2319 0.0134 0.4726; 0.2373 0.5291 0.4687; 0.7385 0.7172 0.4038; 0.7348 0.2275 0.3976; 0.2313 0.4951 0.3458; 0.2359 0.9996 0.3348; 0.7241 0.1921 0.2783; 0.7580 0.6965 0.2735"}}, "notes_on_the_results": {"doubts": ["It lies on another cut of the crystal than the one that breaks the fewest bonds, on which it ended higher or left its phase. Like films may lie on either cut, and a difference between them can be mainly due to that.", "No barrier towards the lower film was calculated, so this one may only rest on a shoulder on the way there."]}, "run_times": ["a crystal's r²SCAN+rVV10 relaxation in VASP, with steps from PET-MAD, 7 runs (12 atoms): 264 to 633 s each on 8 vCPUs (AMD EPYC, Intel Xeon).", "a search of the faces with the learned potential PET-MAD, 3 runs (48 atoms): 138 to 322 s each on 16 vCPUs (AMD EPYC, Intel Xeon).", "a film's r²SCAN+rVV10 relaxation in VASP, with steps from PET-MAD, 5 runs (48 atoms): 384 to 1,932 s each on 16 vCPUs (AMD EPYC, Intel Xeon).", "relaxations with the learned potential PET-MAD, 4 runs (48 atoms): 30 to 91 s each on 8 vCPUs (AMD EPYC, Intel Xeon).", "a film's single points in VASP, in r²SCAN+rVV10, r²SCAN, PBEsol and the LDA, with Bader's charges by critic2 (48 atoms): 763 s on 16 vCPUs (AMD EPYC).", "a film's one-shot HSE06 single point in VASP, after one in r²SCAN+rVV10 (48 atoms): 536 s on 16 vCPUs (Intel Xeon).", "a film's HSE06 single point in VASP, after one in r²SCAN+rVV10 (48 atoms): 6,176 s on 32 vCPUs (AMD EPYC).", "a crystal's single points in VASP, in r²SCAN+rVV10, r²SCAN, PBEsol and the LDA, with Bader's charges by critic2, 3 runs (12 atoms): 138 to 257 s each on 8 vCPUs (AMD EPYC, Intel Xeon).", "a crystal's one-shot HSE06 single point in VASP, after one in r²SCAN+rVV10, 4 runs (12 atoms): 124 to 195 s each on 8 vCPUs (AMD EPYC, Intel Xeon).", "a crystal's HSE06 single point in VASP, after one in r²SCAN+rVV10, 4 runs (12 atoms): 582 to 1,012 s each on 32 vCPUs (AMD EPYC, Intel Xeon).", "a crystal's r²SCAN+rVV10 relaxation in VASP, with steps from PET-MAD, 3 runs (12 to 24 atoms): 415 to 482 s each on 16 vCPUs (AMD EPYC).", "a crystal's single points in VASP, in r²SCAN+rVV10, r²SCAN, PBEsol and the LDA, with Bader's charges by critic2 (12 atoms): 176 s on 16 vCPUs (AMD EPYC)."]}